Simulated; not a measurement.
{"formula": "Cs6MgBr8", "space_group": "Fm-3m", "property": "spin–orbit splittings at the band edges", "method": {"name": "r²SCAN with spin–orbit coupling", "program": "dft", "known_error": "In our tests on 11 semiconductors with no atom heavier than tellurium, r²SCAN's split-off energies were typically 5% under the measured ones (in Carrier and Wei, arXiv:cond-mat/0403409), while its gaps are usually too narrow, and its spin splittings have had only one test against measurement (Sakano et al., arXiv:1205.3005)."}, "notes": ["The bands, and so the gap, were made self-consistent with spin–orbit coupling, with no atom moved.", "The crystal has an inversion, which with time reversal keeps every level twofold, so no band's spins are split.", "The remaining notes are on the crystal's structure and ground state.", "The gap of a halide in r²SCAN+rVV10 is typically 25 to 35% too narrow, by our tests."], "structure": {"cell": {"a": 14.122}, "sites": [["Cs", "24d", 0, 0.25, 0.25], ["Mg", "4a", 0, 0, 0], ["Br", "8c", 0.25, 0.25, 0.25], ["Br", "24e", 0.1944, 0, 0]], "relaxed_in": "r²SCAN+rVV10", "starting_structure": "a calculated one, made by putting other elements into a structure from the Materials Project or the Crystallography Open Database and relaxing it with the learned potential PET-OMat"}, "values": {"r²SCAN_gap_without_the_coupling_eV": 4.41, "r²SCAN_gap_with_the_coupling_eV": 4.3, "valence_top_at": "X", "conduction_bottom_at": "Γ", "valence_spin_splitting_meV": 0, "valence_spin_splitting_coefficient_α_eV_Å": 0, "conduction_spin_splitting_meV": 0, "conduction_spin_splitting_coefficient_α_eV_Å": 0}, "ground_state": {"method": "r²SCAN+rVV10", "program": "dft", "energy_above_hull_meV_per_atom": 78, "magnetic_order": "none"}, "notes_on_the_results": {"notes": ["Without the coupling, neither edge is a threefold level that lies clear of the other bands, so no split-off energy is given."]}, "run_times": {"this_property": ["r²SCAN single point, 2 runs (15 atoms): 12 s (16 k-points) and 18 s (4×4×4 k-mesh) on 4 vCPUs (Intel Xeon).", "r²SCAN single point with band energies (15 atoms, 16 k-points, bands at 22 k-points): 6 s on 16 vCPUs (Intel Xeon).", "r²SCAN single point with band energies, 2 runs (15 atoms, 16 k-points): 16 s (bands at 12 k-points) and 30 s (bands at 15 k-points) on 4 vCPUs (Intel Xeon).", "r²SCAN+SOC single point with band energies (15 atoms, 16 k-points, with a search for the band edges over many further k-points): 16 s on 16 vCPUs (Intel Xeon).", "Together these used 11 vCPU-minutes."]}}